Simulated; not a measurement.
{"formula": "YPd5Al2", "space_group": "I4/mmm", "property": "phonon-limited electrical resistivity", "method": {"name": "Harmonic phonons and their coupling to the electrons by linear response in r²SCAN, without spin–orbit coupling, and then the Boltzmann equation, whose result our own script scales to the converged plasma energy", "program": "dft", "known_error": "In our tests it gave 0.35 to 1.6 times the measured resistivities of 37 compounds, and typically 0.85 times."}, "notes": ["The mesh of phonons stands for a supercell 11 Å wide. The electrons' smearing of 0.4 eV, with which the phonons were calculated, can hide a weak charge-density wave. For the sums over the Fermi surface, the phonons and their coupling were interpolated onto a much denser mesh.", "The resistivity that is given without an axis is the inverse of the conductivity's mean over directions, the mean free path is a mean too, and the plasma energy a root mean square.", "In our tests on 20 superconductors, λ in r²SCAN was typically 1.5 times the value inferred from experiment."], "caution": "Some of these results are doubtful; see the notes after them.", "values": {"resistivity_300K_microohm_cm": 9.3, "resistivity_by_axis_300K_microohm_cm": {"a": 8.0, "c": 14}, "resistivity_rise_300K_percent_per_K": 0.37, "resistivity_77K_microohm_cm": 1.5, "resistivity_of_8nm_wire_along_best_of_three_axes_300K_microohm_cm": 22, "current_weighted_mean_free_path_300K_nm": 27, "drude_lifetime_300K_fs": 32, "electronic_thermal_conductivity_by_wiedemann_franz_300K_W_per_m_K": 79, "plasma_energy_eV": 4.1, "plasma_energy_by_axis_eV": {"a": 4.4, "c": 3.2}, "root_mean_square_fermi_speed_1e6_m_per_s": 0.66, "states_of_both_spins_at_fermi_level_per_eV_per_atom": 0.23, "electron_phonon_coupling_lambda": 0.13, "transport_electron_phonon_coupling": 0.13, "phonon_energy_below_which_half_of_the_transport_coupling_lies_meV": 15, "phonon_energy_below_which_half_of_the_resistivity_at_77K_lies_meV": 14}, "structure": {"cell": {"a": 4.111, "c": 14.871}, "sites": [["Y", "2a", 0, 0, 0], ["Pd", "2b", 0, 0, 0.5], ["Pd", "8g", 0, 0.5, 0.1448], ["Al", "4e", 0, 0, 0.2533]], "relaxed_in": "r²SCAN", "starting_structure": "a calculated one from the Materials Project"}, "ground_state": {"method": "r²SCAN", "program": "dft", "energy_above_hull_meV_per_atom": 0, "magnetic_order": "none"}, "notes_on_the_results": {"notes": ["In μΩ cm, the resistivity is 1207 times the transport coupling, λ_tr, over the square of the plasma energy in eV, times 0.95 for how fully 300 K excites the phonons, and times 1.00 for the rest: the current favours the states that scatter least, and the bands change within kT of the Fermi level. The rise with temperature and the value at 77 K are by Ziman's formula, which at 77 K lay 10 to 80% above the full Boltzmann equation in our tests.", "The wire is a square one along a, the best of three directions at right angles, whose walls scatter every electron diffusely. Wires in other directions may differ: in our two tests on cubic metals, they gave up to 7% more in NiAl, and about twice as much in ReO₃.", "The mean free path isn't scaled to the converged plasma energy, and its convergence with the mesh for the Fermi surface wasn't checked. With an eighth of the points on the mesh for the Fermi surface, the resistivity comes out 1% higher, and the wire's differs by 15%. The full mesh's density of states is within 3% of the converged one. The phonons' own mesh wasn't refined. The phonons were calculated directly at none of the wavevectors that would double the primitive cell, so an instability there could be missed."]}, "run_times": {"this_property": ["r²SCAN single point, 2 runs (8 atoms): 6 s (64 k-points) and 14 s (800 k-points) on 4 vCPUs (AMD EPYC).", "r²SCAN relaxation (8 atoms, 400 k-points, 2 steps): 11 s on 4 vCPUs (AMD EPYC).", "r²SCAN DFPT electron–phonon coupling with its ground state, Boltzmann resistivity and Eliashberg equations (8 atoms, 243 k-points, 9-point q-mesh, 4,608-point fine k- and q-mesh): 25 min on 60 vCPUs (Intel Xeon).", "Together these used 25 vCPU-hours."]}}